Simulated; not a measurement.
{"formula": "Na2Cm2Ti3O10", "space_group": "I4/mmm", "property": "electric field gradients and quadrupole couplings", "method": {"name": "r²SCAN", "program": "dft", "known_error": "In our tests on 74 crystals, none a known magnet or with a U, 83 quadrupole couplings lay typically 10% from the measured ones, but small ones can be far off, and in four salts with nearly degenerate d orbitals Fe's Mössbauer splittings were mostly 1.6 to 3 times too large."}, "notes": ["The gradients are for atoms at rest. Vzz is the tensor's principal value of largest size. A coupling is the size of eQVzz/h, for the isotope's tabulated quadrupole moment Q (Stone, IAEA, INDC(NDS)-0833, 2021). A site's number counts its element's sites in the structure's order.", "Spin–orbit coupling is left out, which can move the gradients at and beside Cm. In our tests it moved some heavy elements' by next to nothing, and Bi's in Bi₂Se₃ by over half.", "The gradients are those of the magnetic state, whose order, uneven filling of the orbitals or slight distortion can give a site a gradient or an asymmetry that the structure's symmetry forbids. Where it makes a site's atoms differ, the largest is given. An NQR line leaves out the hyperfine field of that order, which would split it.", "The remaining notes are on the crystal's structure and ground state.", "Nearly all the compounds of Cm from which the hull is built are copies of like elements' compounds, so a missing competing phase is likelier than usual.", "The gap in r²SCAN is typically 20 to 30% too narrow, by our tests.", "With spin–orbit coupling a gap in r²SCAN is usually too narrow, so it needn't be nearer the real one than the gap without.", "r²SCAN can choose the wrong magnetic order, or give one to a crystal that really has none."], "caution": "The crystal's structure or ground state is in some doubt; see the notes after the results.", "values": {"sites": {"Na": {"Vzz_1e21_V_per_m2": -0.68, "asymmetry": 0.0, "Vzz_axis": "along c (towards a neighbouring O)", "isotope": "23Na", "quadrupole_coupling_size_MHz": 1.71, "highest_NQR_line_MHz": 0.854}, "Cm": {"Vzz_1e21_V_per_m2": null}, "Ti1": {"Vzz_1e21_V_per_m2": -0.48, "asymmetry": 0.0, "isotope": "49Ti", "quadrupole_coupling_size_MHz": 2.87, "highest_NQR_line_MHz": 0.615}, "Ti2": {"Vzz_1e21_V_per_m2": -1.74, "asymmetry": 0.0, "isotope": "49Ti", "quadrupole_coupling_size_MHz": 10.4, "highest_NQR_line_MHz": 2.23}, "O1": {"Vzz_1e21_V_per_m2": -0.69, "asymmetry": 0.25, "isotope": "17O", "quadrupole_coupling_size_MHz": 0.428, "highest_NQR_line_MHz": 0.127}, "O2": {"Vzz_1e21_V_per_m2": -1.29, "asymmetry": 0.0, "isotope": "17O", "quadrupole_coupling_size_MHz": 0.797, "highest_NQR_line_MHz": 0.239}, "O3": {"Vzz_1e21_V_per_m2": -2.75, "asymmetry": 0.0, "isotope": "17O", "quadrupole_coupling_size_MHz": 1.7, "highest_NQR_line_MHz": 0.511}, "O4": {"Vzz_1e21_V_per_m2": -1.59, "asymmetry": 0.49, "isotope": "17O", "quadrupole_coupling_size_MHz": 0.984, "highest_NQR_line_MHz": 0.283}}}, "structure": {"cell": {"a": 3.814, "c": 28.447}, "sites": [["Na", "4e", 0, 0, 0.2881], ["Cm", "4e", 0, 0, 0.4246], ["Ti", "2a", 0, 0, 0], ["Ti", "4e", 0, 0, 0.147], ["O", "4c", 0, 0.5, 0], ["O", "4e", 0, 0, 0.0676], ["O", "4e", 0, 0, 0.2082], ["O", "8g", 0, 0.5, 0.132]], "relaxed_in": "r²SCAN", "starting_structure": "a guess, made by putting other elements into another crystal's structure, with its cell estimated from like compounds, by learned potentials and a fit to DFT's volumes"}, "ground_state": {"method": "r²SCAN", "program": "dft", "energy_above_hull_meV_per_atom": 37, "magnetic_order": "antiferromagnetic"}, "notes_on_the_results": {"notes": ["In 10²¹ V/m², Vzz comes out as +8.41 (asymmetry 0.00) at Cm. That isn't given as a value, since the f shell may be partly filled, and this calculation can't be relied on for which of its orbitals are filled.", "The remaining notes are on the crystal's structure and ground state.", "The ground state's band edges weren't searched for again with spin–orbit coupling, so its gap with that may be too wide."]}, "run_times": {"this_property": ["r²SCAN single point with electric field gradients (34 atoms, 100 k-points, spin-polarised): 13 s on 16 vCPUs (AMD EPYC)."]}}